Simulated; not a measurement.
{"property": "capture of carriers at a defect's level", "host": "rock-salt MgO", "formula": "MgO", "space_group": "Fm-3m", "defect": "an interstitial H", "symbol": "H_i", "level": "(0/-1)", "series": ["Capture at the levels of H_i in rock-salt MgO", "Capture at the (0/-1) level of H_i in rock-salt MgO, alone and with a neighbouring defect", "Capture at the (0/-1) level of interstitials in rock-salt MgO", "Capture at the (0/-1) level of interstitial H, in several hosts"], "method": "Every value is calculated by DFT, and not measured, in our plane-wave PAW DFT code. Each is under its method's name: the screened hybrid HSE06; DD-r²SCAN, which is r²SCAN with a share of 1/ε∞ = 0.333 of unscreened exact exchange; the middle-range hybrid HISS; or plain r²SCAN, whose gap is too narrow. The cell has 160 sites, on r²SCAN's lattice, with one mean-value k-point and smooth cutoffs centred on 510 eV (HSE06 and HISS) and 540 eV (DD-r²SCAN and r²SCAN). Each charge's start came from a search of many sites, shapes and spins in r²SCAN and HSE06, on an earlier build. HSE06 relaxed those starts. To find two states that a downhill path joins, one charge's structure is then given the other charge and relaxed. Each method relaxed both states at those spins, and followed each along the line through the minima, with closed shells kept unpolarised. Lower electronic states were searched for at both minima's structures, and not at the other points. The points take a looser SCF tolerance than the default, which moved a test's energy by under 0.2 meV. Where the carrier leaves its orbital on the defect, the difference of the two curves is extended as a straight line. Levels have Kumagai and Oba's correction (Phys. Rev. B 89, 195205), and count from that method's own band edges. The ions beyond the cell are added, as a second vibration that a point charge displaces, to the relaxation energies, Huang–Rhys factors, light, barriers and cross-sections. Cross-sections follow Alkauskas, Yan and Van de Walle (Phys. Rev. B 90, 075202), on each method's anharmonic curves. All take HSE06's electron–phonon coupling with the bands within 26 meV of the edge, uncorrected for the cell's charge, and a point charge's Sommerfeld factor at HSE06's harmonic mean mass. That analysis is by our own code. There is no spin–orbit coupling, dispersion term, vibrational entropy or narrowing of the gap by vibrations.", "lab_check": {"result": "This kind missed most of the marks that were set before it was compared with measurements. Only its levels passed. The figures are HSE06's, mostly for Si, Ge and GaN, and no gate oxide or silicon nitride was checked.", "levels": "Passed in HSE06 and DD-r²SCAN, and missed in the other two. 55 of 57 were found, and missed by 0.13 eV on average (10% of the gap), and by up to 0.67. DD-r²SCAN's missed by 0.13, HISS's by 0.18 and r²SCAN's by 0.28. Differences within a host missed by 0.14 eV, which is 90% of their mean size, though those over 0.2 eV had the right sign in 93% of pairs. The only three in oxides (Ga₂O₃ and ZnO) were all about 0.4 eV too shallow (34 to 71% of their depth). HSE06's gaps of GaN and AlN are 8% too narrow, and the other hybrids' 5 to 16% too wide. Oxides' gaps may be further off.", "relaxation_energies": "Missed. 20 were too large by 0.17 eV on average (53% of the measured mean), as an offset and not a factor, and the other hybrids' were larger still. In GaN about 0.07 eV of that comes from how the measured ones are defined. Changes within a host were good to 28%, and those over 0.1 eV had the right sign in 96% of pairs. Ten phonon energies were 37% too low, largely as they leave out the ions beyond the cell.", "light": "Missed. All 16 energies were too low, by 0.45 eV on average (17%; DD-r²SCAN's missed by 12% and HISS's by 11%) and by up to 1.3 in ZnO, though changes over 0.2 eV within a host all had the right sign. Ten widths in GaN were within 11% on average, but their order was unreliable.", "cross_sections": "Missed badly. 30 of 44 got a value. The 16 that release under three times their relaxation energy were off by a median factor of 10, and by up to 10⁵. The other 14 were off by a median factor of about 6,000, and by up to 10¹⁰ or more, nearly all too low, as were all 7 at attractive centres.", "barriers": "Missed. The cross-sections' own had a value for only 11, which missed by 0.02 eV on average, or as much as their size. Of the 16 classical barriers on the curves, 8 were under 0.1 eV, and the rest were 0.12 to 2.3 eV. So a high barrier or a small cross-section here doesn't show that the real capture is slow."}, "known_error": "A random sample, of 69 levels of 25 defects, was repeated in HSE06 in a cell about twice as large, at one k-point. In gaps over 2 eV the levels moved by 0.3% of the gap on average, the relaxation energies by 1.5% of their mean and the barriers by 5% of theirs. In narrower gaps those were 1.3%, 7% and 27%, the last mostly in a few cases. Cross-sections typically moved under twofold, but at worst by over 10⁵ (in Ge). By the later, fuller set of those repeats, about one in nine distances between the minima, and one in seven Huang–Rhys factors, moved by 10% or more. Searching 26 crossings in all coordinates changed their barriers by about 20% of their mean, and lowered 5 by over 0.1 eV. In a small cell, VASP's HSE06 repeated 172 sums of the two relaxation energies to 0.3% of their mean in the wider gaps, and to 0.5% in the narrower. In one more it ended in another electronic state, and was 55% higher. A barrier that rests on an extended curve is rough. Searching 61 defects again, with three times the random moves, found a lower state at 7 of their 183 stable charges (4%).", "definitions": "Q is the mass-weighted distance along the straight line from the higher charge's minimum (x = 0) to the lower's (x = 1). A charge's relaxation energy is its energy at the other's structure above its own minimum. Its phonon energy is from the cell's curvature along Q about that minimum, and its Huang–Rhys factor counts the phonons in its relaxation. A barrier on the curves is the least classical energy at which the two states meet, with the carrier at its band's edge. Tunnelling or a crossing off the line can make a real activation energy far lower, and a repulsive centre's field adds to it. Marcus's is (released − λ)²/4λ, for the mean relaxation energy λ, where the two are within twofold. A capture is inverted if it releases more than the final charge's relaxation energy. Light's energies are vertical ones, between the level and that band's edge. They're given where they lie in the gap and both charges keep the carrier on the defect, and don't show that it glows. A width is at half height, for a Gaussian. It takes one vibration along the line for all those in the cell, and so is narrower than they would give wherever soft and stiff ones both take part. A cross-section is for direct capture by many phonons alone, into one final structure, and is the coefficient over √(3kT/m), with the density-of-states mass. It leaves out capture through excited or hydrogen-like states, other vibrations, Auger capture and light, so a real one can be far larger. The carrier is taken to be in its band, though many oxides trap holes by themselves. A host's atom between the sites, with an empty site beside it, has sometimes just swung aside by about 1 Å, with its bonds whole. A small v is a vacancy.", "band_gap_eV": {"HSE06": 6.54, "DD-r²SCAN": 8.62, "HISS": 7.81, "r²SCAN": 5.69}, "level_above_valence_band_eV": {"HSE06": 4.16, "DD-r²SCAN": 5.27, "HISS": 4.74, "r²SCAN": 3.51}, "distance_between_the_minima_u½Å": {"HSE06": 1.8, "DD-r²SCAN": 1.87, "HISS": 1.88, "r²SCAN": 1.75}, "longest_move_of_an_atom_Å": {"HSE06": 0.16, "DD-r²SCAN": 0.17, "HISS": 0.17, "r²SCAN": 0.16}, "part_of_each_relaxation_energy_from_ions_beyond_the_cell_eV": 0.42, "states": [{"charge": 0, "net_spin_μB": 1, "structure_in_HSE06": "One H lies between the sites, with 4 Mg at 1.87 Å and 4 O at 1.93 Å.", "relaxation_energy_eV": {"HSE06": 1.83, "DD-r²SCAN": 2.01, "HISS": 2.04, "r²SCAN": 1.72}, "phonon_energy_meV": {"HSE06": 61, "DD-r²SCAN": 63, "HISS": 63, "r²SCAN": 61}, "Huang_Rhys_factor": {"HSE06": 28.0, "DD-r²SCAN": 30.0, "HISS": 30.0, "r²SCAN": 26.0}}, {"charge": -1, "net_spin_μB": 0, "structure_in_HSE06": "One H lies between the sites, with 4 Mg at 1.77 Å and 4 O at 2.09 Å.", "relaxation_energy_eV": {"HSE06": 2.04, "DD-r²SCAN": 2.27, "HISS": 2.31, "r²SCAN": 1.92}, "phonon_energy_meV": {"HSE06": 66, "DD-r²SCAN": 68, "HISS": 68, "r²SCAN": 67}, "Huang_Rhys_factor": {"HSE06": 29.0, "DD-r²SCAN": 32.0, "HISS": 33.0, "r²SCAN": 27.0}}], "electron_capture": {"reaction": "H_i(0) + e⁻ → H_i(-1)", "centre": "neutral", "energy_released_eV": {"HSE06": 2.38, "DD-r²SCAN": 3.35, "HISS": 3.07, "r²SCAN": 2.18}, "barrier_on_the_curves_eV": {"HSE06": 0.02, "HISS": 0.06, "r²SCAN": 0.01}, "Marcus's_barrier_eV": {"HSE06": 0.03, "DD-r²SCAN": 0.17, "HISS": 0.09, "r²SCAN": 0.02}, "emitted_light_eV": {"HSE06": 0.34, "DD-r²SCAN": 1.08, "HISS": 0.76, "r²SCAN": 0.26}, "absorbed_light_that_frees_the_carrier_eV": {"HSE06": 4.21, "DD-r²SCAN": 5.36, "HISS": 5.11, "r²SCAN": 3.9}, "direct_multiphonon_cross_section_at_300_K_cm²": {"HSE06": 4.7e-14, "DD-r²SCAN": 4e-15, "HISS": 1.7e-14, "r²SCAN": 5.2e-14}, "its_range_among_the_hybrids_in_decades": 1.1, "in_HSE06": {"coupling_eV_per_u½Å": 0.16, "coupling_taken_at": "H_i(-1)", "Sommerfeld_factor_at_300_K": 1.0, "coefficient_at_300_K_cm³_per_s": 9.2e-07, "cross_section_cm²": {"150 K": 6.6e-14, "450 K": 3.8e-14}, "its_activation_energy_near_300_K_eV": -0.01}}, "hole_capture": {"reaction": "H_i(-1) + h⁺ → H_i(0)", "centre": "attractive", "energy_released_eV": {"HSE06": 4.16, "DD-r²SCAN": 5.27, "HISS": 4.74, "r²SCAN": 3.51}, "Marcus's_barrier_eV": {"HSE06": 0.64, "DD-r²SCAN": 1.15, "HISS": 0.75, "r²SCAN": 0.39}, "emitted_light_eV": {"HSE06": 2.33, "DD-r²SCAN": 3.26, "HISS": 2.7, "r²SCAN": 1.79}, "its_width_at_0_K_eV": {"HSE06": 0.78, "DD-r²SCAN": 0.82, "HISS": 0.83, "r²SCAN": 0.75}, "absorbed_light_that_frees_the_carrier_eV": {"HSE06": 6.2, "DD-r²SCAN": 7.54, "HISS": 7.05, "r²SCAN": 5.43}, "doubts_on_the_cross_section": "The coupling along the line is very weak, as it is where symmetry forbids it, so other vibrations, or a band just past the edge, may carry the capture. An attractive centre often captures much faster through its hydrogen-like states.", "direct_multiphonon_cross_section_at_300_K_cm²": {"HSE06": "under 1e-24", "DD-r²SCAN": "under 1e-24", "HISS": "under 1e-24", "r²SCAN": 2.7e-22}, "in_HSE06": {"coupling_eV_per_u½Å": 0.0004, "coupling_taken_at": "H_i(0)", "Sommerfeld_factor_at_300_K": 15.0}}, "agreement_between_methods": {"the_level_lies": {"in the gap's upper half": "HSE06, DD-r²SCAN, HISS and r²SCAN"}, "the_lower_barrier_on_the_curves_is": {"the electron's": "HSE06, DD-r²SCAN, HISS and r²SCAN"}, "the_electron's_capture_is": {"inverted": "HSE06, DD-r²SCAN, HISS and r²SCAN"}, "the_hole's_capture_is": {"inverted": "HSE06, DD-r²SCAN, HISS and r²SCAN"}, "range_of_λ_among_the_hybrids_as_percent_of_its_mean": 12}, "atoms_in_HSE06": {"orbital_that_takes_the_carrier": "By Löwdin's projections at x = 0.5 and one k-point, which can make like atoms differ, it has 47% on H1 (mostly s), 11% on O4 (mostly p), 11% on O1 (mostly p), 11% on O3 (mostly p) and 11% on O2 (mostly p), and 1% on the half of the atoms that is furthest from the defect.", "columns": "atom | place at x = 0, in Å from the defect's middle | move to x = 1, in Å | moments at x = 0 and 1, in μB | Bader charges likewise", "nearest_atoms": ["H1 | 0.00 0.00 0.00 | 0.00 0.00 0.00 | 0.31 0.00 | -0.24 -0.81", "Mg1 | 1.08 1.08 -1.08 | -0.06 -0.06 0.06 | 0.04 0.00 | 1.74 1.74", "Mg2 | -1.08 -1.08 -1.08 | 0.06 0.06 0.06 | 0.04 0.00 | 1.74 1.74", "Mg3 | -1.08 1.08 1.08 | 0.06 -0.06 -0.06 | 0.04 0.00 | 1.74 1.74", "Mg4 | 1.08 -1.08 1.08 | -0.06 0.06 -0.06 | 0.04 0.00 | 1.74 1.74", "O1 | 1.11 1.11 1.11 | 0.10 0.09 0.09 | 0.12 0.00 | -1.68 -1.73", "O2 | -1.11 -1.11 1.11 | -0.09 -0.09 0.10 | 0.12 0.00 | -1.68 -1.73", "O3 | 1.11 -1.11 -1.11 | 0.09 -0.09 -0.10 | 0.12 0.00 | -1.68 -1.73", "O4 | -1.11 1.11 -1.11 | -0.10 0.09 -0.09 | 0.12 0.00 | -1.68 -1.73", "Mg5 | 1.06 -3.17 -1.06 | 0.01 -0.01 -0.01 | 0.00 0.00 | 1.74 1.74", "Mg6 | 3.17 -1.06 -1.06 | 0.01 -0.01 -0.01 | 0.00 0.00 | 1.74 1.74"]}, "curves_in_HSE06": {"columns": "x | Q in u½Å | the cell's energy in eV above its own minimum, of H_i(0) | of H_i(-1). Brackets mark a point that the curve leaves out, as one charge's electrons are changing their state there or before it, and a dash one that wasn't obtained.", "points": ["-1.36 | -2.45 | 2.464 | –", "-0.98 | -1.76 | 1.384 | (4.589)", "-0.64 | -1.15 | 0.599 | (3.643)", "-0.31 | -0.56 | 0.142 | 2.602", "0.00 | 0.00 | 0.000 | 1.615", "0.25 | 0.45 | 0.091 | 0.935", "0.50 | 0.90 | 0.361 | 0.423", "0.75 | 1.35 | 0.803 | 0.107", "1.00 | 1.80 | 1.410 | 0.000", "1.29 | 2.32 | 2.298 | 0.142", "1.59 | 2.87 | 3.436 | 0.601", "1.90 | 3.43 | 4.799 | 1.399", "2.23 | 4.02 | (6.416) | 2.598"]}, "host_crystal": {"primitive_cell_Å": ["2.1019 -2.1019 0.0000", "-2.1019 0.0000 -2.1019", "2.1019 2.1019 0.0000"], "supercell_matrix": [[1, 4, 5], [-1, -2, 3], [3, -2, -1]], "nearest_image_Å": 12.6, "means_over_directions_in_r²SCAN": {"optical_permittivity": 3.01, "static_permittivity": 9.8, "mean_longitudinal_optical_phonon_meV": 89}, "masses_of_one_band_and_valley_in_HSE06": {"electron": {"density_of_states": 0.36, "harmonic_mean": 0.36}, "hole": {"density_of_states": 2.3, "harmonic_mean": 0.86}}}, "notes_on_the_results": {"notes_with_values_in_HSE06_unless_they_name_another_method": ["H_i(0) is never the lowest charge (a negative U), by at least 0.68 eV: +1 and -1 are equal at 4.84 eV from the valence band's edge."]}, "run_times": ["HSE06 relaxation and search for lower electronic states in our DFT code, 3 runs (161 atoms): 18 to 22 s each on one H100.", "HSE06 in our DFT code: both charges' relaxations, the points of both curves, and the searches for lower electronic states (161 atoms): 141 s on one H100.", "HSE06 relaxation of the perfect supercell, and band edges in the primitive cell, in our DFT code (160 atoms): 14 s on one H200.", "HSE06 electron–phonon couplings with the band edges in our DFT code (161 atoms): 109 s on one H100.", "DD-r²SCAN in our DFT code: both charges' relaxations, the points of both curves, and the searches for lower electronic states (161 atoms): 197 s on one H100.", "DD-r²SCAN relaxation of the perfect supercell, and band edges in the primitive cell, in our DFT code (160 atoms): 20 s on one H200.", "HISS in our DFT code: both charges' relaxations, the points of both curves, and the searches for lower electronic states (161 atoms): 192 s on one H100.", "HISS relaxation of the perfect supercell, and band edges in the primitive cell, in our DFT code (160 atoms): 35 s on one H200.", "r²SCAN in our DFT code: both charges' relaxations, the points of both curves, and the searches for lower electronic states (161 atoms): 641 s on 32 vCPUs (AMD EPYC 9755).", "r²SCAN relaxation of the perfect supercell, and band edges in the primitive cell, in our DFT code (160 atoms): 13 s on 32 vCPUs (AMD EPYC)."]}